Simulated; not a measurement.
{"formula": "C9H12LiNO3", "space_group": "P-1", "property": "orbital make-up of the electronic states", "method": {"name": "r²SCAN+rVV10, with Löwdin's projections of the states", "program": "our DFT code", "known_error": "In our tests on 61 crystals, our DFT code and VASP agreed within 0.05 eV on a centre and 1 point on a share nine times in ten, but another choice of orbitals often changes a share by 10 to 60% of itself, and typically moves a centre by 0.1 eV, or by 0.3 for an early metal's d and 0.7 for a metal's p."}, "notes": ["Our DFT code projects the states on free atoms' orbitals, made orthogonal by Löwdin's method, and our own script averages over energy, so counts and shares are approximate.", "A shell's centre is the mean energy of the middle 80% of its filled states, over all its element's atoms, and its marks are the means around their 10% and 90% points. Its count includes its share of the bonds, so a formally empty shell has one too.", "Energies are from the valence-band top, and states are counted down to −12 eV. A shell may have gaps between its marks, so its centre is a mean and needn't be a level. Weight in a distant band can pull a mark far out, and the centre too.", "The shares of the highest filled and the lowest empty state are means over any states that are degenerate with them. Those within 0.3 eV can differ, since a flatter band nearby can outweigh that state.", "The rest of the states lies in shells that aren't named, such as most elements' outer s, or in no orbital, as between the atoms. Most metals' empty p shells aren't projected on, so their neighbours' counts and shares take in part of that weight.", "The remaining notes are on the crystal's structure and ground state.", "The gap in r²SCAN+rVV10 is typically 20 to 30% too narrow, by our tests."], "caution": "Some of these results are doubtful; see the notes after them.", "structure": {"cell": {"a": 5.518, "b": 7.151, "c": 12.088, "alpha": 79.14, "beta": 85.66, "gamma": 71.9}, "sites": [["Li", "2i", 0.165, 0.0308, 0.073], ["C", "2i", 0.017, 0.7472, 0.4283], ["C", "2i", 0.0268, 0.7861, 0.313], ["C", "2i", 0.0078, 0.695, 0.7513], ["C", "2i", 0.2257, 0.5936, 0.9161], ["C", "2i", 0.2437, 0.2219, 0.538], ["C", "2i", 0.2915, 0.1122, 0.8402], ["C", "2i", 0.2872, 0.6655, 0.7142], ["C", "2i", 0.3842, 0.1665, 0.6338], ["C", "2i", 0.4315, 0.6089, 0.8263], ["O", "2i", -0.0075, 0.7256, 0.866], ["O", "2i", 0.118, 0.0938, 0.9114], ["O", "2i", 0.4828, 0.9065, 0.1413], ["N", "2i", 0.219, 0.1618, 0.7253], ["H", "2i", 0.1263, 0.1747, 0.2969], ["H", "2i", 0.0482, 0.4381, 0.2517], ["H", "2i", 0.211, 0.4415, 0.9373], ["H", "2i", 0.1788, 0.6993, 0.4829], ["H", "2i", 0.1849, 0.7797, 0.2544], ["H", "2i", 0.248, 0.6435, 0.9935], ["H", "2i", 0.3195, 0.2385, 0.4531], ["H", "2i", 0.3525, 0.5478, 0.6632], ["H", "2i", 0.3106, 0.8029, 0.6643], ["H", "2i", 0.414, 0.8742, 0.3541], ["H", "2i", 0.4853, 0.2761, 0.1628], ["H", "2i", 0.4152, 0.5317, 0.1687]], "relaxed_in": "r²SCAN+rVV10", "starting_structure": "a measured one from the Crystallography Open Database"}, "values": {"filled_shells": {"C 2p": {"electrons_per_atom": 2.8, "centre_eV": -4.94, "lower_mark_eV": -9.0, "upper_mark_eV": -1.1}, "O 2p": {"electrons_per_atom": 4.7, "centre_eV": -3.83, "lower_mark_eV": -7.8, "upper_mark_eV": -1.3}, "N 2p": {"electrons_per_atom": 3.3, "centre_eV": -5.93, "lower_mark_eV": -10.8, "upper_mark_eV": -1.1}, "H 1s": {"electrons_per_atom": 0.7, "centre_eV": -5.75, "lower_mark_eV": -9.9, "upper_mark_eV": -2.5}}, "shares_within_0.3_eV_of_the_valence_band_top_percent": {"C 2p": 96, "O 2p": 2, "H 1s": 1, "the rest": 1}, "shares_within_0.3_eV_of_the_conduction_band_bottom_percent": {"C 2p": 71, "O 2p": 16, "N 2p": 3, "H 1s": 3, "the rest": 8}, "shares_of_the_highest_filled_state_percent": {"C 2p": 97, "O 2p": 2, "H 1s": 1, "the rest": 1}, "shares_of_the_lowest_empty_state_percent": {"C 2p": 69, "O 2p": 14, "H 1s": 4, "N 2p": 3, "the rest": 9}}, "ground_state": {"method": "r²SCAN+rVV10", "program": "our DFT code", "energy_above_hull_meV_per_atom": 161, "magnetic_order": "none"}, "notes_on_the_results": {"notes": ["What a shell has below the lowest energy that is counted, as in the 2s bands of N, O and F, is left out, so its count can be short. That limit may run through a band here, so the marks and centres of N 2p may depend on it.", "The remaining notes are on the crystal's structure and ground state.", "Its volume ends 8% smaller and its cell's b ends 6% shorter than in the measured structure from which it began. The calculation leaves out thermal and zero-point expansion."]}, "run_times": {"this_property": ["Our DFT code, r²SCAN+rVV10 single point with density of states (52 atoms, 60 k-points, 495-point k-mesh for the density of states): 1.9 min on 16 vCPUs (AMD EPYC)."]}}